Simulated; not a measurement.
{"formula": "Ti2MnSi2", "space_group": "P4/mbm", "property": "optical response and colour of a metal", "method": {"name": "r²SCAN", "program": "dft", "known_error": "In our tests on 21 metals, its reflectance near 633 nm missed the measured one by 4 percentage points in the median, but by 19 to 28 in copper, TiN and AuAl₂, and in an earlier test by 38 in VN."}, "notes": ["The spectrum is that of independent particles, without local fields or spin–orbit coupling. The free electrons' damping isn't calculated, but taken as 0.1 eV. The transitions between bands are smeared by 0.1 eV, and their lifetimes, which would smooth peaks and dips, are left out.", "A reflectance is a flat surface's at normal incidence, and the colour is that of its mirror reflection in daylight. They and ε are means over polarisations. The film is free-standing and has that mean ε, and the sunlight is AM1.5G. The sphere is far smaller than the wavelength, and a value for a range is a mean over photon energy.", "These are the figures of the magnetic order that is given, and can change much with that order. The plasma energy and colour can be far off if the moments are false.", "The lowest plasmon is taken as the first energy at which ε₁ rises through zero with an ε₂ under 2, or under 5 if that zero is sharp. The strongest peak of energy loss can lie far higher. Over 8 eV ε₁ often grazes zero, so the plasmon can be many eV wide, and another zero could have counted. Its energy hasn't been tested against measurement.", "The remaining notes are on the crystal's structure and ground state.", "r²SCAN can give a metal moments that are too large, or that the real one lacks, and can choose the wrong order."], "values": {"unscreened_plasma_energy_of_free_electrons_eV": 3.1, "polarisation_of_plasmon_and_onset": "none, as they are those of the mean ε", "lowest_plasmon_eV": 18.66, "interband_onset_eV": null, "reflectance_percent": {"450 nm": 49, "550 nm": 47, "633 nm": 50, "650 nm": 50}, "permittivity_at_633_nm": {"ε1": 2.7, "ε2": 18}, "interband_ε2": {"0.5 eV": 44, "0.75 eV": 35, "1 eV": 33, "1.25 eV": 31, "1.5 eV": 26, "2 eV": 18, "3 eV": 14, "5 eV": 9.6}, "colour_CIELAB": {"L*": 75, "a*": 2, "b*": 0, "C*": 2}, "sunlight_absorbed_by_an_opaque_piece_percent": 47, "daylight_through_a_10_nm_film_percent": 27, "width_of_hyperbolic_range_eV": 0.0, "absorption_of_a_small_sphere_in_water_um2_per_um3": {"400 to 700 nm": 14, "700 to 1350 nm": 5.1}, "mean_interband_ε2_from_800_to_2500_nm": 33}, "structure": {"cell": {"a": 6.354, "c": 3.592}, "sites": [["Ti", "4g", 0.1711, 0.6711, 0], ["Mn", "2b", 0, 0, 0.5], ["Si", "4h", 0.3695, 0.8695, 0.5]], "relaxed_in": "r²SCAN", "starting_structure": "a calculated one from the Alexandria database"}, "ground_state": {"method": "r²SCAN", "program": "dft", "energy_above_hull_meV_per_atom": 27, "magnetic_order": "ferromagnetic"}, "notes_on_the_results": {"notes": ["The mean ε₁ first rises through zero at 0.46 eV, but with an ε₂ of 53 that is too damped to count as a plasmon. The lowest zero that is sharp, or has little loss, is the plasmon at 18.66 eV.", "The mean ε₂ of the transitions between bands is already over 1 at 0.3 eV, the lowest energy that is looked at, so no onset is given. A clear window, in which it stays under 1 just above the plasmon, is looked for only where the plasmon lies under 5 eV.", "At 633 nm, depending on the polarisation, it reflects 52% across c and 45% along c, a contrast of 6 points by the unrounded values.", "The absorption of a small sphere of it in water has no strong, clear peak between 0.5 and 5 eV, but rises to 46 μm² per μm³ by 5 eV. The sphere's plasmon needs ε₁ near −3.5 and a small ε₂.", "From 5.21 eV to 7.02 eV, ε₁ is negative for one polarisation and positive for another, and that is the widest of several such stretches. But to count as hyperbolic it has to be larger in size than ε₂ in both, and no such range is 0.05 eV wide. Within that stretch it comes nearest at 5.60 eV, where ε is 2.1 + 8.5i across c and −2.8 + 10i along c."]}, "run_times": {"this_property": ["r²SCAN single point with independent-particle optics (10 atoms, 576 k-points, 144-point k-mesh for the optics, 127 bands, k·p interpolation between the k-points, spin-polarised): 3.6 min on 4 vCPUs (Intel Xeon)."]}}